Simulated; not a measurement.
{"material": "Os(0001) on Ta-ended Ta₂B(001) (CuAl₂ structure)", "family": "metal films on borides", "design": {"metal": "Os(0001)", "substrate": "Ta2B(001):Ta"}, "interface": "Os(0001) on Ta-ended Ta₂B(001) (CuAl₂ structure)", "metal_structure": "hcp", "model": "A clean film on a clean face, at 0 K. It is strained to a common cell with at least six of its atoms to a layer, and never to a smaller one or a multiple of that, even where the two lattices match, so it usually meets the face at many different sites. The work of adhesion is the work to part them, or twice the metal's surface energy if that is less. The contact angle follows from it by the Young–Dupré equation.", "method": "r²SCAN+rVV10 with PAW at 450 eV, in the DFT code. The learned potential PET-MAD searched for the face's reconstruction and the film's placing, and DFT relaxed the lowest that it found, with the ceramic's lower half held and the film's outer layers rigid. There is no dipole correction. Each material's crystal and surface energy, and an insulator's band edges, were calculated once beforehand, and aren't among this design's timed runs.", "check_against_measurements": {"summary": "The work of adhesion was compared with published wetting, mostly read at second hand (Samsonov 1973, Passerone 2006 and 2007, and others). Nearly all is of liquid drops, whose works were divided by 0.78, the median ratio of the liquids' measured tensions to the calculated surface energies. On 18 pairs, changes were 1.21 J/m² off, against 1.36 for predicting none. All 18 were calculated to wet fully, though 13 were measured at over 90°, perhaps on oxidised faces. Each value is then twice the metal's surface energy, whatever the substrate. With one disputed pair, Cu on TiB₂, the method is no better than predicting no change. The height is unchecked. Those pairs are all on TiB₂, ZrB₂ and HfB₂, so the other borides are unchecked, as are films of Sb, Bi and compounds.", "properties": {"work of adhesion": {"bar": "missed, with an error in a change of 1.21 J/m² where at most 0.45 was allowed, and 55% of signs right where 80% were needed", "least_change_taken_as_resolved": "1.3 J/m²"}}}, "warnings": ["This face's ending names its highest atoms, or an ionic crystal's highest cation, which needn't make up its whole outer plane."], "work_of_adhesion_J_per_m2": 6.02, "work_to_part_J_per_m2": 6.02, "work_to_part_before_sides_relax_J_per_m2": 6.38, "work_to_part_by_PET_MAD_J_per_m2": 5.32, "given_back_as_sides_relax_J_per_m2": {"film": 0.23, "ceramic": 0.13}, "contact_angle_degrees": 49, "metal_surface_energy_J_per_m2": 3.64, "ceramic_surface_energy_mean_of_both_faces_J_per_m2": 3.34, "first_layer_above_highest_ceramic_atom_angstrom": 2.28, "first_layer_to_nearest_ceramic_atom": {"Os–Ta": {"least_angstrom": 2.52, "mean_angstrom": 2.63, "film_atoms": 15, "film_atoms_near_the_least": 14, "near_means_within_angstrom": 0.35}, "Os–B": {"least_angstrom": 3.52, "mean_angstrom": 3.9, "film_atoms": 15, "film_atoms_near_the_least": 6, "near_means_within_angstrom": 0.35}}, "in_the_top_angstrom_of_a_cell_of_the_bare_face": "4 Ta", "area_angstrom2": 100.1, "film_principal_strains": [0.0362, -0.0029], "angle_as_laid_between_film_shortest_in_plane_bond_and_face_shortest_repeat_degrees": 15.9, "k_mesh": [3, 2, 1], "crystals": ["Ta₂B is indexed in I4/mcm, with a = 5.775 Å, c = 4.853 Å, as DFT relaxed it. It started from the Crystallography Open Database's entry 1511330, which PET-MAD relaxed first."], "structure_relaxed_by_PET_MAD": {"cell_angstrom": [[5.775, 5.775, 0.0], [-11.55, 5.775, 0.0], [0.0, 0.0, 27.729]], "elements": ["Ta", "Ta", "Ta", "Ta", "Ta", "Ta", "Ta", "Ta", "Ta", "Ta", "Ta", "Ta", "B", "B", "B", "B", "B", "B", "Ta", "Ta", "Ta", "Ta", "Ta", "Ta", "Ta", "Ta", "Ta", "Ta", "Ta", "Ta", "B", "B", "B", "B", "B", "B", "Ta", "Ta", "Ta", "Ta", "Ta", "Ta", "Ta", "Ta", "Ta", "Ta", "Ta", "Ta", "B", "B", "B", "B", "B", "B", "Ta", "Ta", "Ta", "Ta", "Ta", "Ta", "Ta", "Ta", "Ta", "Ta", "Ta", "Ta", "B", "B", "B", "B", "B", "B", "Os", "Os", "Os", "Os", "Os", "Os", "Os", "Os", "Os", "Os", "Os", "Os", "Os", "Os", "Os", "Os", "Os", "Os", "Os", "Os", "Os", "Os", "Os", "Os", "Os", "Os", "Os", "Os", "Os", "Os", "Os", "Os", "Os", "Os", "Os", "Os", "Os", "Os", "Os", "Os", "Os", "Os", "Os", "Os", "Os", "Os", "Os", "Os", "Os", "Os", "Os", "Os", "Os", "Os", "Os", "Os", "Os", "Os", "Os", "Os"], "positions_angstrom": [[-0.983, 3.802, 13.439], [-6.756, 3.886, 13.464], [-6.83, 9.769, 13.453], [0.967, 7.681, 13.455], [-4.826, 7.677, 13.437], [1.116, 1.844, 13.459], [-3.944, 4.706, 13.433], [-9.56, 4.75, 13.473], [1.824, 4.874, 13.473], [3.912, 6.824, 13.478], [-1.948, 6.688, 13.43], [-7.594, 6.834, 13.481], [-2.913, 2.874, 12.121], [-2.889, 8.628, 12.18], [-8.634, 8.704, 12.197], [-5.78, 5.756, 12.127], [-5.731, 11.579, 12.203], [-0.036, 5.765, 12.166], [1.915, 6.715, 11.023], [-3.848, 6.717, 11.01], [-9.591, 6.751, 11.012], [-0.943, 1.932, 11.019], [-0.969, 7.695, 11.021], [-6.725, 7.724, 11.015], [-1.948, 4.811, 11.011], [-7.72, 4.807, 11.027], [3.862, 4.848, 11.014], [-4.835, 3.83, 11.011], [-4.817, 9.626, 11.026], [0.961, 3.841, 11.021], [-5.784, 5.771, 9.892], [0.016, 0.007, 9.846], [-0.007, 5.767, 9.871], [-2.892, 2.874, 9.895], [-2.893, 8.657, 9.868], [2.896, 2.902, 9.847], [-0.963, 3.85, 8.572], [-6.738, 3.85, 8.572], [-6.738, 9.626, 8.572], [0.963, 7.7, 8.572], [-4.812, 7.7, 8.572], [0.963, 1.925, 8.572], [-3.85, 4.812, 8.572], [-3.85, 10.588, 8.572], [1.925, 4.812, 8.572], [-1.925, 0.963, 8.572], [-1.925, 6.738, 8.572], [-7.7, 6.738, 8.572], [-2.888, 2.888, 7.351], [-2.888, 8.663, 7.351], [2.888, 2.888, 7.351], [-5.776, 5.775, 7.35], [5.775, 5.775, 7.35], [-0.0, 5.775, 7.35], [1.92, 6.743, 6.147], [-3.856, 6.743, 6.147], [-9.631, 6.743, 6.147], [-0.968, 1.92, 6.148], [-0.968, 7.695, 6.148], [-6.743, 7.695, 6.148], [-1.92, 4.808, 6.148], [-7.696, 4.808, 6.148], [3.855, 4.808, 6.148], [-4.808, 3.854, 6.148], [-4.808, 9.63, 6.148], [0.967, 3.854, 6.148], [-5.776, 5.774, 5.5], [-5.776, 11.55, 5.5], [-0.0, 5.774, 5.5], [-2.888, 2.888, 5.5], [-2.888, 8.663, 5.5], [2.887, 2.888, 5.5], [-6.678, 8.76, 15.798], [-4.89, 10.804, 15.811], [-7.47, 11.461, 15.81], [-10.063, 12.326, 15.775], [-12.757, 13.229, 15.785], [-15.476, 13.958, 15.797], [-2.984, 12.699, 15.796], [-5.668, 13.527, 15.807], [-8.276, 14.384, 15.656], [-10.894, 15.08, 15.769], [-13.663, 15.866, 15.808], [-9.362, 9.55, 15.81], [-6.264, 16.332, 15.786], [-8.958, 17.075, 15.786], [-11.653, 17.683, 15.659], [-5.145, 9.25, 17.925], [-3.254, 11.185, 17.945], [-5.942, 11.963, 17.94], [-8.584, 12.755, 17.914], [-11.253, 13.506, 17.936], [-13.973, 14.291, 17.939], [-1.302, 13.064, 17.912], [-4.028, 13.87, 17.947], [-6.723, 14.716, 17.889], [-9.366, 15.454, 17.913], [-12.061, 16.21, 17.92], [-7.832, 9.986, 17.945], [-10.499, 10.794, 17.925], [-13.209, 11.616, 17.928], [-10.154, 18.143, 17.896], [-6.689, 8.89, 20.074], [-4.764, 10.815, 20.074], [-7.459, 11.585, 20.074], [-10.154, 12.355, 20.074], [-12.849, 13.125, 20.074], [-15.544, 13.895, 20.074], [-2.839, 12.74, 20.074], [-5.534, 13.51, 20.074], [-8.229, 14.28, 20.074], [-10.924, 15.05, 20.074], [-13.619, 15.82, 20.074], [-9.384, 9.66, 20.074], [-6.304, 16.206, 20.074], [-8.999, 16.976, 20.074], [-11.694, 17.746, 20.074], [-5.149, 9.275, 22.229], [-3.224, 11.2, 22.229], [-5.919, 11.97, 22.229], [-8.614, 12.74, 22.229], [-11.309, 13.51, 22.229], [-14.004, 14.28, 22.229], [-1.298, 13.125, 22.229], [-3.994, 13.895, 22.229], [-6.689, 14.666, 22.229], [-9.384, 15.436, 22.229], [-12.079, 16.206, 22.229], [-7.844, 10.045, 22.229], [-10.539, 10.815, 22.229], [-13.234, 11.585, 22.229], [-10.154, 18.131, 22.229]]}, "structure_relaxed_by_DFT": {"cell_angstrom": [[5.775, 5.775, 0.0], [-11.55, 5.775, 0.0], [0.0, 0.0, 27.729]], "elements": ["Ta", "Ta", "Ta", "Ta", "Ta", "Ta", "Ta", "Ta", "Ta", "Ta", "Ta", "Ta", "B", "B", "B", "B", "B", "B", "Ta", "Ta", "Ta", "Ta", "Ta", "Ta", "Ta", "Ta", "Ta", "Ta", "Ta", "Ta", "B", "B", "B", "B", "B", "B", "Ta", "Ta", "Ta", "Ta", "Ta", "Ta", "Ta", "Ta", "Ta", "Ta", "Ta", "Ta", "B", "B", "B", "B", "B", "B", "Ta", "Ta", "Ta", "Ta", "Ta", "Ta", "Ta", "Ta", "Ta", "Ta", "Ta", "Ta", "B", "B", "B", "B", "B", "B", "Os", "Os", "Os", "Os", "Os", "Os", "Os", "Os", "Os", "Os", "Os", "Os", "Os", "Os", "Os", "Os", "Os", "Os", "Os", "Os", "Os", "Os", "Os", "Os", "Os", "Os", "Os", "Os", "Os", "Os", "Os", "Os", "Os", "Os", "Os", "Os", "Os", "Os", "Os", "Os", "Os", "Os", "Os", "Os", "Os", "Os", "Os", "Os", "Os", "Os", "Os", "Os", "Os", "Os", "Os", "Os", "Os", "Os", "Os", "Os"], "positions_angstrom": [[-0.959, 3.803, 13.407], [-6.751, 3.874, 13.427], [-6.813, 9.764, 13.416], [0.965, 7.695, 13.425], [-4.834, 7.686, 13.398], [1.107, 1.854, 13.428], [-3.935, 4.722, 13.405], [-9.562, 4.752, 13.438], [1.85, 4.886, 13.441], [3.914, 6.822, 13.438], [-1.961, 6.692, 13.406], [-7.604, 6.808, 13.455], [-2.91, 2.878, 12.132], [-2.888, 8.629, 12.226], [-8.633, 8.708, 12.204], [-5.781, 5.753, 12.128], [-5.728, 11.579, 12.214], [-0.033, 5.776, 12.194], [1.924, 6.719, 10.989], [-3.841, 6.724, 10.977], [-9.596, 6.744, 10.981], [-0.946, 1.936, 10.987], [-0.965, 7.704, 10.983], [-6.726, 7.717, 10.989], [-1.946, 4.818, 10.986], [-7.723, 4.806, 10.991], [3.86, 4.843, 10.981], [-4.829, 3.834, 10.978], [-4.813, 9.616, 10.989], [0.956, 3.845, 10.986], [-5.783, 5.772, 9.836], [0.014, 0.007, 9.794], [-0.005, 5.772, 9.803], [-2.89, 2.881, 9.832], [-2.891, 8.661, 9.776], [2.896, 2.899, 9.8], [-0.963, 3.85, 8.572], [-6.738, 3.85, 8.572], [-6.738, 9.626, 8.572], [0.963, 7.7, 8.572], [-4.812, 7.7, 8.572], [0.963, 1.925, 8.572], [-3.85, 4.812, 8.572], [-3.85, 10.588, 8.572], [1.925, 4.812, 8.572], [-1.925, 0.963, 8.572], [-1.925, 6.738, 8.572], [-7.7, 6.738, 8.572], [-2.888, 2.888, 7.351], [-2.888, 8.663, 7.351], [2.888, 2.888, 7.351], [-5.776, 5.775, 7.35], [5.775, 5.775, 7.35], [-0.0, 5.775, 7.35], [1.92, 6.743, 6.147], [-3.856, 6.743, 6.147], [-9.631, 6.743, 6.147], [-0.968, 1.92, 6.148], [-0.968, 7.695, 6.148], [-6.743, 7.695, 6.148], [-1.92, 4.808, 6.148], [-7.696, 4.808, 6.148], [3.855, 4.808, 6.148], [-4.808, 3.854, 6.148], [-4.808, 9.63, 6.148], [0.967, 3.854, 6.148], [-5.776, 5.774, 5.5], [-5.776, 11.55, 5.5], [-0.0, 5.774, 5.5], [-2.888, 2.888, 5.5], [-2.888, 8.663, 5.5], [2.887, 2.888, 5.5], [-6.641, 8.753, 15.726], [-4.906, 10.792, 15.764], [-7.492, 11.487, 15.749], [-10.099, 12.341, 15.735], [-12.775, 13.215, 15.745], [-15.511, 13.964, 15.757], [-2.966, 12.697, 15.744], [-5.683, 13.542, 15.736], [-8.298, 14.354, 15.625], [-10.916, 15.072, 15.731], [-13.651, 15.85, 15.763], [-9.404, 9.564, 15.757], [-6.283, 16.294, 15.74], [-8.974, 17.057, 15.753], [-11.654, 17.684, 15.635], [-5.163, 9.246, 17.898], [-3.252, 11.18, 17.9], [-5.956, 11.968, 17.89], [-8.608, 12.748, 17.877], [-11.28, 13.496, 17.901], [-13.991, 14.274, 17.899], [-1.315, 13.074, 17.876], [-4.024, 13.863, 17.9], [-6.72, 14.687, 17.861], [-9.374, 15.447, 17.869], [-12.076, 16.207, 17.879], [-7.846, 9.991, 17.888], [-10.524, 10.798, 17.886], [-13.22, 11.596, 17.888], [-10.168, 18.137, 17.867], [-6.701, 8.889, 19.988], [-4.776, 10.814, 19.988], [-7.471, 11.584, 19.988], [-10.166, 12.354, 19.988], [-12.862, 13.124, 19.988], [-15.557, 13.894, 19.988], [-2.851, 12.739, 19.988], [-5.546, 13.509, 19.988], [-8.241, 14.279, 19.988], [-10.936, 15.049, 19.988], [-13.632, 15.819, 19.988], [-9.396, 9.659, 19.988], [-6.316, 16.204, 19.988], [-9.011, 16.974, 19.988], [-11.706, 17.744, 19.988], [-5.161, 9.274, 22.144], [-3.236, 11.199, 22.144], [-5.931, 11.969, 22.144], [-8.626, 12.739, 22.144], [-11.321, 13.509, 22.144], [-14.016, 14.279, 22.144], [-1.311, 13.124, 22.144], [-4.006, 13.894, 22.144], [-6.701, 14.664, 22.144], [-9.396, 15.434, 22.144], [-12.092, 16.204, 22.144], [-7.856, 10.044, 22.144], [-10.551, 10.814, 22.144], [-13.246, 11.584, 22.144], [-10.166, 18.129, 22.144]]}, "run_times": ["search of a film's placings with PET-MAD (132 atoms): 88 s on 16 vCPUs (AMD EPYC).", "r²SCAN+rVV10 relaxation of a slab, 5 runs (60 to 132 atoms): 97 to 264 s each on 16 vCPUs (AMD EPYC, Intel Xeon)."]}